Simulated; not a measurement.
{"formula": "ZnSeO3", "space_group": "Pbca", "property": "relaxed structure and ground state", "method": {"name": "r²SCAN", "program": "VASP 6.6.1", "in_general": "The crystal is relaxed with density functional theory in VASP, a plane-wave PAW code, using r²SCAN, a meta-GGA functional, with spin. DFT starts from a learned potential's guess (PET-MAD or PET-OMat) where that lies near the starting structure, and from the starting structure too where the guess goes far. A few collinear magnetic orders are tried wherever a moment survives, and the relaxation keeps the starting symmetry unless such an order lowers it. All this is at 0 K, for perfectly ordered crystals, without zero-point energy, spin–orbit coupling, a Hubbard U or long-range dispersion forces. VASP gives the energies, forces and stresses, and our own optimiser moves the atoms and the cell, with the stress corrected for the finite cutoff."}, "structure": {"cell": {"a": 6.223, "b": 11.992, "c": 7.252}, "sites": [["Zn", "8c", 0.1346, 0.0954, 0.1083], ["Se", "8c", 0.1097, 0.1426, 0.544], ["O", "8c", 0.0186, 0.593, 0.1528], ["O", "8c", 0.1583, 0.5655, 0.5294], ["O", "8c", 0.1999, 0.2329, 0.9656]], "relaxed_in": "r²SCAN", "starting_structure": "a measured one from the Crystallography Open Database", "before_relaxation": {"space_group": "Pbca", "cell": {"a": 6.225, "b": 11.976, "c": 7.188}, "sites": [["Zn", "8c", 0.1352, 0.0957, 0.1074], ["Se", "8c", 0.1118, 0.1425, 0.5445], ["O", "8c", 0.0154, 0.5932, 0.1518], ["O", "8c", 0.1602, 0.5655, 0.5311], ["O", "8c", 0.202, 0.234, 0.9657]]}}, "values": {"volume_Å3_per_atom": 13.53, "density_g_per_cm3": 4.72, "formation_energy_eV_per_atom": -1.195, "cohesive_energy_eV_per_atom": 3.68, "band_gap_eV": 4.66, "least_direct_gap_eV": 4.68, "magnetic_order": "none"}, "measured": ["Measured at an unlisted temperature: a = 6.225 Å, b = 11.976 Å and c = 7.188 Å (Bensch and Günter, Zeitschrift für Kristallographie 174, 291, 1986; COD 9017370). The relaxed volume is 1.0% larger. In the measured cell, the relaxed fractional coordinates put every atom within 0.03 Å of its measured place."], "notes_on_the_results": {"notes": ["Relaxed ZnSeO₃: space group Pbca, 40 atoms in the primitive cell, 13.53 Å³ per atom, 4.72 g/cm³", "Neighbours: Zn has 5 O at 1.98 to 2.18 Å. Se has 3 O (1 at 1.69, 1 at 1.72 and 1 at 1.74 Å) [SeO₃ trigonal pyramid]. O1 has 1 Se at 1.74 Å and 2 Zn at 1.98 and 2.18 Å. O2 has 1 Se at 1.72 Å and 2 Zn at 2.02 and 2.11 Å. O3 has 1 Se at 1.69 Å and 1 Zn at 1.99 Å (Se–O–Zn 119°). The shortest Zn–Zn distance is 3.24 Å.", "Formation energy: −1.195 eV per atom, from hcp Zn (space group P6_3/mmc), trigonal Se (space group P3_121) and O₂ molecules.", "Cohesive energy: 3.68 eV per atom, from free atoms. The elements' own are Zn 1.46, Se 2.53, O 2.81. These all leave out spin–orbit coupling, which usually lowers a free atom's energy more than a bound one's, and so would probably lower the crystal's cohesive energy by up to about 0.02 eV per atom.", "Magnetism: no moments survive from a start with parallel spins.", "Band gap (r²SCAN): 4.66 eV, indirect, from a point near k = (0.17, 0, 0.33) to a point near k = (0, 0, 0.24). At their nearest, the two edges' k-points lie 0.19 Å⁻¹ apart. The least direct gap is 4.68 eV, at a point near k = (0, 0, 0.26). Here k is in the reciprocal axes of the conventional cell."]}, "run_times": {"this_calculation": ["The learned potential PET-MAD, first guess at the structure, which DFT may not use (40 atoms): 11 s on 4 vCPUs (Intel Xeon).", "VASP, r²SCAN single point (40 atoms, 12 k-points, spin-polarised, light settings): 18 min on 4 vCPUs (Intel Xeon).", "VASP, r²SCAN single point (40 atoms, 48 k-points): 10 min on 16 vCPUs (Intel Xeon).", "The learned potential PET-OMat, finite-difference Hessian to precondition DFT's relaxation (40 atoms): 17 s on 4 vCPUs (Intel Xeon).", "VASP, r²SCAN relaxation (40 atoms, 12 k-points, 3 steps): 11 min on 16 vCPUs (AMD EPYC).", "VASP, r²SCAN single point with band energies (40 atoms, 18 k-points, bands at 82 k-points): 45 min on 16 vCPUs (Intel Xeon).", "Together these used 19 vCPU-hours."]}}